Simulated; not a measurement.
{"formula": "Co2FeSi", "space_group": "Fm-3m", "property": "shifts of the vibrations at Γ with pressure", "method": {"name": "harmonic modes at Γ, from force constants by displacements in r²SCAN, in cells with 2% less and more volume, with the shape and atoms relaxed, in the same magnetic order", "program": "The DFT code, with our own scripts for the modes and their slopes", "known_error": "In our only test on a metal, Sb, the slope was nearly twice the measured one, while in 14 insulators without moments, half of 62 measured slopes, all under 10 cm⁻¹ per GPa, were met within 0.4."}, "notes": ["A Grüneisen parameter is −d ln ν/d ln V, and a slope is that times the frequency over the bulk modulus, both at zero pressure and 0 K.", "In our tests, two codes' Grüneisen parameters differed by up to 0.15 for lines above 170 cm⁻¹, and mostly by up to 0.4 for those from 90 to 150, and none under 90 was compared.", "The k-points can move a metal's low modes far: in our tests a denser mesh raised one by half in one metal, and made a large imaginary one real in another.", "The remaining notes are on the crystal's structure and ground state.", "r²SCAN can give a metal moments that are too large, or that the real one lacks, and can choose the wrong order."], "caution": "Some of these results are doubtful; see the notes after them.", "values": {"highest_mode_slope_cm-1_per_GPa": 3.0, "highest_mode_gruneisen_parameter": 2.06, "least_gruneisen_parameter_of_modes_from_50_cm-1": 1.76, "modes": [{"frequency_cm-1": 265, "symmetry": "T1u", "allowed_in": "infrared", "gruneisen_parameter": 2.15, "slope_cm-1_per_GPa": 2.5, "kinetic_energy_and_motion": "Fe 72%, Co 20%"}, {"frequency_cm-1": 273, "symmetry": "T2g", "allowed_in": "Raman", "gruneisen_parameter": 1.76, "slope_cm-1_per_GPa": 2.1, "kinetic_energy_and_motion": "Co 100%"}, {"frequency_cm-1": 331, "symmetry": "T1u", "allowed_in": "infrared", "gruneisen_parameter": 2.06, "slope_cm-1_per_GPa": 3.0, "kinetic_energy_and_motion": "Si 78%, Co 22%; stretches Co–Si"}], "bulk_modulus_GPa": 227}, "structure": {"cell": {"a": 5.6}, "sites": [["Co", "8c", 0.25, 0.25, 0.25], ["Fe", "4a", 0, 0, 0], ["Si", "4b", 0.5, 0.5, 0.5]], "relaxed_in": "r²SCAN", "starting_structure": "a calculated one from the Materials Project"}, "ground_state": {"method": "r²SCAN", "program": "dft", "energy_above_hull_meV_per_atom": 0, "magnetic_order": "ferromagnetic"}, "notes_on_the_results": {"notes": ["If it's really a metal, free electrons largely hide the infrared lines.", "A separate calculation of its harmonic spectrum, by frozen waves, found no imaginary mode at its own wavevectors."]}, "run_times": {"this_property": ["r²SCAN relaxation in a fixed cell, 3 runs (4 atoms, 17×17×17 k-mesh, spin-polarised, 1 step): 6 to 7 s each on 16 vCPUs (AMD EPYC), summing to 20 s.", "r²SCAN finite-difference Γ-point phonons with their ground state, 3 runs (4 atoms, 17×17×17 k-mesh, spin-polarised): 35 to 97 s each on 16 vCPUs (AMD EPYC), summing to 3.2 min.", "Together these used 56 vCPU-minutes."]}}